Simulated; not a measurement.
{"formula": "U3O8", "space_group": "Cmcm", "property": "band gap", "method": {"name": "HSE06, without phonons or spin–orbit coupling", "program": "dft", "known_error": "We have no test on such magnets, and in our tests on four magnetic dioxides of actinides HSE06 missed the measured gap by 0.3 eV on average."}, "notes": ["Whether the gap is direct is judged in the zone of the magnetic cell, which is twice as large as the crystal's primitive cell and folds its bands.", "Spin–orbit coupling, which is left out, splits a partly filled f shell, and may change this gap markedly.", "The remaining notes are on the crystal's structure and ground state.", "The ground state's moments on uranium are the spins alone, without the orbital moments that spin–orbit coupling brings. The real moments on uranium, and their order, may be quite different, or they may vanish.", "r²SCAN+U can choose the wrong magnetic order, or give one to a crystal that really has none."], "caution": "The crystal's structure or ground state is in some doubt; see the notes after the results.", "structure": {"cell": {"a": 7.084, "b": 11.513, "c": 8.336}, "sites": [["U", "4c", 0, 0.0113, 0.25], ["U", "4c", 0, 0.3332, 0.25], ["U", "4c", 0, 0.6509, 0.25], ["O", "4a", 0, 0, 0], ["O", "4c", 0, 0.8308, 0.25], ["O", "8f", 0, 0.3486, 0.5216], ["O", "8g", 0.1818, 0.1896, 0.25], ["O", "8g", 0.1826, 0.4779, 0.25]], "relaxed_in": "r²SCAN+U (U = 1 eV on uranium)", "starting_structure": "a measured one from the Crystallography Open Database"}, "values": {"band_gap_eV": 2.97, "gap_type": "direct", "least_direct_gap_eV": 2.97, "band_gap_with_spin_orbit_eV": null, "sizes_of_the_largest_moments_within_atomic_spheres_μB": {"U": 0.88}}, "measured": ["Measured on U3O8 (Amm2): band gap 1.89 eV (film, UV-vis spectroscopy)."], "ground_state": {"method": "r²SCAN+U", "program": "dft", "energy_above_hull_meV_per_atom": 0, "band_gap_eV": 1.55, "band_gap_with_spin_orbit_eV": 1.21, "magnetic_order": "antiferromagnetic"}, "notes_on_the_results": {"notes": ["HSE06 with spin–orbit coupling isn't set up here for magnets. The change that the coupling makes in r²SCAN+U would leave a gap of 2.63 eV, but what it does to this partly filled shell there needn't hold in HSE06.", "The remaining notes are on the crystal's structure and ground state.", "The ground state's band edges weren't searched for again with spin–orbit coupling, so its gap with that may be too wide."]}, "run_times": {"this_property": ["HSE06 single point with band energies, 2 runs (44 atoms, 12 k-points, bands at 7 k-points, spin-polarised): 11 to 12 min each on 32 vCPUs (AMD EPYC).", "PBEsol+U single point, 2 runs (44 atoms, 4 k-points, spin-polarised): 43 to 44 s each on 4 vCPUs (AMD EPYC).", "PBEsol+U search for the lowest filling of the orbitals (44 atoms, 4 k-points, spin-polarised, light settings): 3.9 min on 16 vCPUs (AMD EPYC).", "Together these used 13 vCPU-hours."]}}